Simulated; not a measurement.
{"formula": "Ni2TiGa", "space_group": "Fm-3m", "property": "relaxed structure and ground state", "method": {"name": "optB86b-vdW", "program": "VASP 6.6.1", "in_general": "The crystal is relaxed with density functional theory in VASP, a plane-wave PAW code, using optB86b-vdW, a nonlocal van der Waals functional, with spin. DFT starts from a learned potential's guess (PET-MAD or PET-OMat) where that lies near the starting structure, and from the starting structure too where the guess goes far. A few collinear magnetic orders are tried wherever a moment survives, and the relaxation keeps the starting symmetry unless such an order lowers it. All this is at 0 K, for perfectly ordered crystals, without zero-point energy, spin–orbit coupling or a Hubbard U. VASP gives the energies, forces and stresses, and our own optimiser moves the atoms and the cell, with the stress corrected for the finite cutoff."}, "values": {"volume_Å3_per_atom": 12.51, "density_g_per_cm3": 7.8, "formation_energy_eV_per_atom": -0.556, "band_gap_eV": 0.0, "magnetic_order": "none"}, "structure": {"cell": {"a": 5.85}, "sites": [["Ni", "8c", 0.25, 0.25, 0.25], ["Ti", "4a", 0, 0, 0], ["Ga", "4b", 0.5, 0.5, 0.5]], "relaxed_in": "optB86b-vdW", "starting_structure": "a measured one from the Crystallography Open Database", "before_relaxation": {"space_group": "Fm-3m", "cell": {"a": 5.88}, "sites": [["Ni", "8c", 0.25, 0.25, 0.25], ["Ti", "4a", 0, 0, 0], ["Ga", "4b", 0.5, 0.5, 0.5]]}}, "measured": ["Measured at an unlisted temperature: a = 5.880 Å (Dopovidi Akademii Nauk Ukrains'koi RSR, page 1329, 1962; COD 1522461). The relaxed volume is 1.5% smaller."], "notes_on_the_results": {"notes": ["Relaxed Ni₂TiGa: space group Fm-3m, 4 atoms in the primitive cell, 12.51 Å³ per atom, 7.80 g/cm³", "Neighbours: Ni has 4 Ga at 2.53 Å, 4 Ti at 2.53 Å and 6 Ni at 2.92 Å. Ti has 8 Ni at 2.53 Å and 6 Ga at 2.92 Å. Ga has 8 Ni at 2.53 Å and 6 Ti at 2.92 Å.", "Formation energy: −0.556 eV per atom, from ferromagnetic fcc Ni (space group Fm-3m), ω-Ti (space group P6/mmm; optB86b-vdW puts this form 11 meV per atom lower than hcp Ti) and α-Ga (space group Cmce).", "Magnetism: no moments. No lower state came from starting with parallel or opposed spins.", "Band gap (optB86b-vdW): none, so it is a metal. The density of states at the Fermi level, averaged over about 0.1 eV, is 0.90 per eV per atom."]}, "run_times": {"this_calculation": ["VASP, optB86b-vdW single point, 15 runs (light settings): from 22 s (4 atoms, 5×5×5 k-mesh, spin-polarised) to 2.2 min (8 atoms, 256 k-points, spin-polarised) on 16 vCPUs, summing to 17 min.", "The learned potential PET-OMat, finite-difference Hessian to precondition DFT's relaxation, 2 runs (4 atoms): 7 s each on 4 vCPUs (Intel Xeon).", "VASP, optB86b-vdW relaxation, 2 runs (4 atoms, 3 steps): 72 s (7×7×7 k-mesh) and 3.2 min (13×13×13 k-mesh) on 16 vCPUs.", "VASP, optB86b-vdW single point with band energies (4 atoms, 1,024 k-points, bands at 96 k-points): 41 s on 16 vCPUs (Intel Xeon).", "Together these used 5.8 vCPU-hours."]}}